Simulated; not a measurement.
{"formula": "Cu2CdGeTe4", "space_group": "I-42m", "property": "vacancy", "of": {"defect": "Te vacancy", "charge": 0}, "method": {"name": "r²SCAN+rVV10 supercell, relaxed in a fixed cell", "program": "dft", "known_error": "In 25 pure metals the vacancy's energy was 0.3 eV from the measured one on average and up to 1.1 eV off, and five vacancies other than O's in compounds with a gap were 0.2 to 1.1 eV too low; no alloy or metallic compound was checked, and of magnetic compounds only two oxides, whose O vacancies were 0.3 and 0.9 eV too high."}, "notes": ["It is in a supercell of 64 atoms that repeats every 12.3 Å.", "In the compound the chemical potential of Te is at most its element's, and wherever it is lower, the vacancy costs less by as much.", "Only the neutral defect was calculated, though in a crystal with a gap a charged one may cost less.", "The values leave out spin–orbit coupling.", "The remaining notes are on the crystal's structure and ground state.", "r²SCAN+rVV10 puts Cu's and Ag's filled d levels too high, so such a compound's gap is typically 0.6 to 1.1 eV too narrow, and can close.", "With spin–orbit coupling a gap in r²SCAN+rVV10 is usually too narrow, so it needn't be nearer the real one than the gap without."], "structure": {"cell": {"a": 6.151, "c": 11.914}, "sites": [["Cu", "4d", 0, 0.5, 0.25], ["Cd", "2a", 0, 0, 0], ["Ge", "2b", 0, 0, 0.5], ["Te", "8i", 0.2359, 0.2359, 0.3623]], "relaxed_in": "r²SCAN+rVV10", "starting_structure": "a calculated one from the Materials Project"}, "values": {"formation_energy_with_its_atom_put_in_its_element_eV": 2.04, "the_same_with_no_atom_moved_eV": 2.99, "element_as": "trigonal Te (space group P3_121)", "change_of_net_moment_muB": 0.0}, "ground_state": {"method": "r²SCAN+rVV10", "program": "dft", "energy_above_hull_meV_per_atom": 13, "magnetic_order": "none"}, "notes_on_the_results": {"notes": ["Relaxing moves the nearest atoms: 2 Cu by 0.56 Å outwards on average; 1 Ge by 0.53 Å inwards; 1 Cd by 0.45 Å outwards.", "The crystal's gap in r²SCAN+rVV10 is 0.16 eV, and the vacancy leaves no level deep in it, and no free electrons or holes. Its filled levels lie in the valence band or near it, so any electrons that it frees lie that low, which doesn't rule out a deep donor.", "A learned potential (PET-OMat) gave DFT its first guess. It also pushed the atoms around this vacancy to look for other minima, and the lowest that it reached in that way led DFT to the same energy as another starting structure. From the undistorted crystal, DFT reached the same energy."]}, "run_times": {"this_property": ["The learned potential PET-OMat, relaxations of a supercell with a vacancy (63 atoms, 1 defect position): 40 s on 16 vCPUs (AMD EPYC).", "r²SCAN+rVV10 relaxation in a fixed cell, 4 runs (9 k-points): from 74 s (64 atoms, 4 steps) to 2.8 min (63 atoms, 10 steps) on 16 vCPUs (AMD EPYC), summing to 7.8 min.", "r²SCAN+rVV10 single point, 8 runs (63 atoms): from 81 s (9 k-points, spin-polarised) to 2.5 min (3×3×3 k-mesh) on 16 vCPUs, summing to 15 min.", "r²SCAN+rVV10 single point (8 atoms, 72 k-points): 12 s on 4 vCPUs (AMD EPYC).", "Together these used 6.3 vCPU-hours.", "Its runs, timed or not, include those on the perfect crystal, but not any shared ones behind its element's energy."]}}